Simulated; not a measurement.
{"formula": "ScHf2Fe4Ge4", "space_group": "Immm", "property": "electric field gradients and quadrupole couplings", "method": {"name": "r²SCAN", "program": "dft", "known_error": "In our tests on 74 crystals, none a known magnet or with a U, 83 quadrupole couplings lay typically 10% from the measured ones, but small ones can be far off, and in four salts with nearly degenerate d orbitals Fe's Mössbauer splittings were mostly 1.6 to 3 times too large."}, "notes": ["The gradients are for atoms at rest. Vzz is the tensor's principal value of largest size. A coupling is the size of eQVzz/h, for the isotope's tabulated quadrupole moment Q (Stone, IAEA, INDC(NDS)-0833, 2021). A site's number counts its element's sites in the structure's order.", "Spin–orbit coupling is left out, which can move the gradients at and beside Hf. In our tests it moved some heavy elements' by next to nothing, and Bi's in Bi₂Se₃ by over half.", "The gradients are those of the magnetic state, whose order, uneven filling of the orbitals or slight distortion can give a site a gradient or an asymmetry that the structure's symmetry forbids. Where it makes a site's atoms differ, the largest is given. An NQR line leaves out the hyperfine field of that order, which would split it.", "The remaining notes are on the crystal's structure and ground state.", "r²SCAN puts the magnetic metals Cr, Fe and Co too low in energy beside many of their compounds, so one that has been made can seem unstable, most of all where that element is among its competing phases.", "r²SCAN can give a metal moments that are too large, or that the real one lacks, and can choose the wrong order."], "caution": "Some of these results are doubtful; see the notes after them.", "values": {"sites": {"Sc": {"Vzz_1e21_V_per_m2": -1.35, "asymmetry": 0.7, "Vzz_axis": "along c (towards a neighbouring Ge)", "isotope": "45Sc", "quadrupole_coupling_size_MHz": 7.2, "highest_NQR_line_MHz": 1.46}, "Hf": {"Vzz_1e21_V_per_m2": -10.9, "asymmetry": 0.21, "isotope": "177Hf", "quadrupole_coupling_size_MHz": 886, "highest_NQR_line_MHz": 189}, "Fe": {"Vzz_1e21_V_per_m2": -3.9, "asymmetry": 0.18}, "Ge1": {"Vzz_1e21_V_per_m2": 8.85, "asymmetry": 0.81, "isotope": "73Ge", "quadrupole_coupling_size_MHz": 42.0, "highest_NQR_line_MHz": 6.61}, "Ge2": {"Vzz_1e21_V_per_m2": -7.03, "asymmetry": 0.05, "isotope": "73Ge", "quadrupole_coupling_size_MHz": 33.3, "highest_NQR_line_MHz": 5.55}}}, "structure": {"cell": {"a": 3.961, "b": 6.626, "c": 12.981}, "sites": [["Sc", "2a", 0, 0, 0], ["Hf", "4j", 0.5, 0, 0.3728], ["Fe", "8l", 0, 0.3156, 0.3252], ["Ge", "4h", 0, 0.1956, 0.5], ["Ge", "4i", 0, 0, 0.221]], "relaxed_in": "r²SCAN", "starting_structure": "a calculated one from the Open Quantum Materials Database"}, "ground_state": {"method": "r²SCAN", "program": "dft", "energy_above_hull_meV_per_atom": 33, "magnetic_order": "antiferromagnetic"}, "notes_on_the_results": {"notes": ["At Hf, Fe, Ge1 and Ge2, a coarser mesh of k-points may change the gradient by up to a quarter, or by 0.04 × 10²¹ V/m² where it is small.", "Where the asymmetry is near 1, Vzz's sign and axis say little.", "The remaining notes are on the crystal's structure and ground state.", "In its magnetic order, a distortion shifts atoms by up to 0.02 Å, which is averaged out in the structure that is given."]}, "run_times": {"this_property": ["r²SCAN single point with electric field gradients, 2 runs (22 atoms, spin-polarised): 68 s (256 k-points) and 2.5 min (576 k-points) on 16 vCPUs (AMD EPYC)."]}}